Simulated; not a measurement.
{"formula": "Li2CdUCl8", "space_group": "P2/m", "property": "effective masses", "method": {"name": "r²SCAN+U without spin–orbit coupling or phonons, as the bare bands' conductivity masses, averaged over each edge's carriers at 300 K", "program": "The DFT code and BoltzTraP2 26.3.1"}, "notes": ["A carrier's mass is the harmonic mean over directions.", "The distance to the next band is the least at one k-point, among the states within 0.1 eV of the edge.", "A density-of-states mass is that of one band with both spins which would hold as many carriers.", "The moments are held in their order, which a real crystal may have lost at 300 K. Another order, even of nearly the same energy, can halve or double a heavy mass.", "Values are capped at 50 mₑ. A heavier mass is only rough, and the interpolation's noise can make it far too light.", "These masses can depend strongly on the U, and with the same U two codes differed by a quarter in one of our tests. Real carriers in such a crystal may hop as small polarons, which are left out.", "In reality an actinide's 5f bands are much changed by spin–orbit coupling and by correlation, which are left out, so the figures for any edge that is made of them are only a rough guide.", "Coordinates of k are in the reciprocal axes of the conventional cell.", "The remaining notes are on the crystal's structure and ground state.", "The ground state's moments on uranium are the spins alone, without the orbital moments that spin–orbit coupling brings. The real moments on uranium, and their order, may be quite different, or they may vanish.", "In our tests on UO₂, CeO₂ and CeF₃, the gap in r²SCAN+U was about 1 to 3 eV too narrow (against the measured gaps in Chen and Kaltsoyannis, J. Phys. Chem. C 126, 11426, 2022; Lukens et al., Chemical Science, 2023; and Itoh et al., Journal of Luminescence, 2009).", "With spin–orbit coupling a gap in r²SCAN+U is usually too narrow, so it needn't be nearer the real one than the gap without.", "r²SCAN+U can choose the wrong magnetic order, or give one to a crystal that really has none."], "caution": "Some of these results are doubtful; see the notes after them.", "structure": {"cell": {"a": 6.089, "b": 7.886, "c": 6.262, "beta": 94.04}, "sites": [["Li", "2i", 0, 0.2224, 0], ["Cd", "1g", 0.5, 0, 0.5], ["U", "1h", 0.5, 0.5, 0.5], ["Cl", "2m", 0.2242, 0, 0.1804], ["Cl", "2n", 0.2156, 0.5, 0.1703], ["Cl", "4o", 0.2711, 0.2566, 0.6767]], "relaxed_in": "r²SCAN+U (U = 1 eV on uranium)", "starting_structure": "a calculated one from the Alexandria database"}, "values": {"electron_mass_mₑ": 8.7, "electron_masses_by_direction_mₑ": {"at 2° from [101]": 3.2, "along b": "over 50", "at 3° from [10−1]": "over 50"}, "electron_density_of_states_mass_mₑ": 8.6, "effective_density_of_conduction_states_at_300_K_per_cm3": 6.3e+20, "conduction_bottom_at": "zone-boundary point k = (0, 0, 0.5)", "distance_to_the_next_conduction_band_of_its_spin_eV": 0.0, "distance_to_the_conduction_bottom_of_the_other_spin_eV": 0.91, "hole_mass_mₑ": 23, "hole_masses_by_direction_mₑ": {"at 3° from c": 12, "at 3° from the normal to the bc plane": 25, "along b": "over 50"}, "hole_density_of_states_mass_mₑ": 8.9, "effective_density_of_valence_states_at_300_K_per_cm3": 6.6e+20, "valence_top_at": "zone-boundary point k = (0.5, 0, −0.5)", "distance_to_the_next_valence_band_of_its_spin_eV": 0.01, "distance_to_the_valence_top_of_the_other_spin_eV": 0.87}, "ground_state": {"method": "r²SCAN+U", "program": "dft", "energy_above_hull_meV_per_atom": 40, "magnetic_order": "ferromagnetic", "kind_of_order_is_decided_in_this_method": false}, "notes_on_the_results": {"notes": ["Electrons, whose edge lies at the zone-boundary point k = (0, 0, 0.5): 3.21 mₑ at 2° from [101], 52 along b and 61 at 3° from [10−1], with a harmonic mean of 8.66. Their density-of-states mass, that of one band with both spins which would hold as many carriers as all their valleys do, is 8.58 mₑ. At the edge's own wavevector, the next band of its spin lies 0.09 eV higher. Among the states within 0.1 eV of the edge, that vertical distance falls to zero. The other spin's edge lies about 0.91 eV higher.", "Holes, whose edge lies at the zone-boundary point k = (0.5, 0, −0.5): 12.4 mₑ at 3° from c, 25.1 at 3° from the normal to the bc plane and 110 along b, with a harmonic mean of 23.1. Their density-of-states mass, that of one band with both spins which would hold as many carriers as all their valleys do, is 8.89 mₑ. At the edge's own wavevector, the next band of its spin lies 0.14 eV lower. Among the states within 0.1 eV of the edge, that vertical distance falls to about 0.01 eV. The other spin's edge lies about 0.87 eV lower.", "HSE06 puts the conduction bottom at zone-boundary point k = (0.5, 0.5, 0), so the electrons' masses may differ from these.", "HSE06 puts the valence top at zone-boundary point k = (0.5, 0.5, 0), so the holes' masses may differ from these.", "The gap of these bands, 1.84 eV, is well under HSE06's, 3.15, so their edges may be other states than the real ones, or have other shapes.", "The interpolation failed our checks on a uniform k-mesh of 180 points, so these masses are from one of 490, with any finer points near the band edges.", "The remaining notes are on the crystal's structure and ground state.", "The magnetic order is undecided, since the lowest states are too close to rank with confidence.", "The gap depends on the order: in r²SCAN+U and on the same k-points, another state, with opposed spins and no net moment, has a gap that is 0.08 eV wider."], "on_the_method": {"known_error": "We have no test on magnets or on bands as narrow as its electrons' and holes', whose masses depend strongly on the functional and the U, and whose real carriers often hop as small polarons."}}, "run_times": {"this_property": ["r²SCAN+U single point with band energies, 11 runs (12 atoms, 128 k-points, spin-polarised): from 26 s (bands at 150 k-points) to 92 s (bands at 389 k-points) on 16 vCPUs, summing to 12 min.", "BoltzTraP2, band interpolation and Boltzmann transport, 2 runs (12 atoms, 5 bands): 4 s (309 irreducible k-points) and 28 s (1,666 irreducible k-points) on 4 vCPUs (AMD EPYC).", "Together these used 3.1 vCPU-hours."]}}